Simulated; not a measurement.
{"formula": "ScMgPt2", "space_group": "Cmmm", "property": "relaxed structure and formation energy", "method": {"name": "r²SCAN", "program": "our DFT code", "known_error": "On alloys and other crystals with few anions or none in our tests, it missed measured formation enthalpies by 0.05 eV per atom and volumes by 1.5% on average. Its competing phases and elements may have used any of our builds. Put on one zero, their energies agreed within 0.13 meV per atom in nine of ten, but about one magnetic run in fifty ended in another state."}, "notes": ["A learned potential took the relaxation's first steps, and DFT finished it. No distortion of lower symmetry was looked for, except any that an order of spins or orbitals brings, so the crystal may be unstable against one.", "The values with spin–orbit coupling rest on a further run, with no atom moved. All the others leave it out. In our tests on six compounds, our DFT code and VASP differed by 0.01 eV per atom on average in the coupling's effect on the formation energy.", "The hull is built from a list of measured and predicted phases of these elements, in the same method. Most of those were relaxed by a learned potential and then loosely by DFT, which in a few left the potential's cell as it was.", "In our tests the cohesive energies of 22 transition metals missed by 0.4 eV per atom on average, and a compound carries its elements' errors in proportion.", "The states at the Fermi level are averaged over about 0.1 eV.", "The formation energy is relative to hcp Sc (ferromagnetic in r²SCAN, unlike the real metal; the moments lower that metal by about 40 meV per Sc atom), hcp Mg and fcc Pt."], "caution": "Some of these results are doubtful; see the notes after them.", "structure": {"cell": {"a": 6.003, "b": 6.578, "c": 3.364}, "sites": [["Sc", "2a", 0, 0, 0], ["Mg", "2b", 0.5, 0, 0], ["Pt", "4f", 0.25, 0.25, 0.5]], "relaxed_in": "r²SCAN", "before_relaxation": {"source": "a calculated one from the Open Quantum Materials Database", "space_group": "Cmmm", "cell": {"a": 6.008, "b": 6.581, "c": 3.389}, "sites": [["Sc", "2a", 0, 0, 0], ["Mg", "2b", 0.5, 0, 0], ["Pt", "4f", 0.25, 0.25, 0.5]]}}, "values": {"formation_energy_eV_per_atom": -1.1, "energy_above_hull_meV_per_atom": 40, "cohesive_energy_eV_per_atom": 5.38, "band_gap_eV": 0.0, "states_at_fermi_level_per_eV_per_atom": 0.42, "unenhanced_sommerfeld_coefficient_mJ_per_K2_per_mol_of_atoms": 0.99, "density_g_per_cm3": 11.49, "volume_Å3_per_atom": 16.6, "magnetic_order": "none", "formation_energy_with_spin_orbit_eV_per_atom": -1.071, "band_gap_with_spin_orbit_eV": 0.0, "states_at_fermi_level_with_spin_orbit_per_eV_per_atom": 0.39, "dimensions_of_bonding": 3, "is_polar": false, "nearest_neighbours_Å": {"Mg–Pt": 2.79, "Sc–Pt": 2.79}, "neighbours": {"Sc": "8 Pt at 2.79 Å, 4 Mg (2 at 3.00 and 2 at 3.29 Å) and 2 Sc at 3.36 Å", "Mg": "8 Pt at 2.79 Å and 4 Sc (2 at 3.00 and 2 at 3.29 Å)", "Pt": "4 Sc at 2.79 Å, 4 Mg at 2.79 Å and 6 Pt (2 at 3.00, 2 at 3.29 and 2 at 3.36 Å)"}, "shortest_distances_of_other_pairs_Å": {"Mg–Mg": 3.36}, "lowest_mixture_of_other_formulas": [{"formula": "Sc2MgPt3", "space_group": "P4/mmm", "share_of_atoms": 0.5, "formation_energy_eV_per_atom": -1.188, "structure_is_from": "Alexandria"}, {"formula": "ScMg2Pt3", "space_group": "P4/mmm", "share_of_atoms": 0.5, "formation_energy_eV_per_atom": -1.057, "structure_is_from": "OQMD"}], "energy_above_that_mixture_meV_per_atom": 22}, "notes_on_the_results": {"notes": ["The crystal lies 40 meV per atom above another structure of this formula, one from OQMD in space group P4/mmm. That structure has a formation energy of −1.140 eV per atom and 16.6 Å³ per atom, and is listed with 4 atoms in its primitive cell. On its own mesh of k-points, that structure's gap is zero in r²SCAN.", "No lower state came from starting with parallel or opposed spins."]}, "run_times": {"relaxation_and_ground_state": ["The learned potential PET-MAD, first guess at the structure, which DFT may not use (4 atoms): 10 s on 4 vCPUs (Intel Xeon).", "Our DFT code, r²SCAN single point, 9 runs: from 7 s (4 atoms, 512 k-points, light settings) to 24 s (8 atoms, 256 k-points, spin-polarised, light settings) on 4 vCPUs (Intel Xeon), summing to 2.2 min.", "Our DFT code, r²SCAN relaxation (4 atoms, 540 k-points, 6 steps): 15 s on 4 vCPUs (Intel Xeon).", "Our DFT code, r²SCAN relaxation (4 atoms, 3,146 k-points, 5 steps): 7 s on 16 vCPUs (AMD EPYC).", "Our DFT code, r²SCAN single point with band energies (4 atoms, 700 k-points, bands at 526 k-points): 16 s on 4 vCPUs (Intel Xeon).", "Our DFT code, r²SCAN single point with density of states (4 atoms, 2,430 k-points): 35 s on 4 vCPUs (Intel Xeon).", "Our DFT code, r²SCAN+SOC single point with density of states (4 atoms, 2,430 k-points): 34 s on 16 vCPUs (Intel Xeon).", "Together these used 25 vCPU-minutes."]}}